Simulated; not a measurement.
{"formula": "Al2CS", "space_group": "I-42d", "property": "infrared spectrum", "method": {"name": "r²SCAN, from the harmonic vibrations at Γ and the Born charges", "program": "dft", "known_error": "In our tests of r²SCAN on 200 measured infrared and Raman lines of 41 crystals, half of the frequencies were within 1.6% and nine in ten within 7%, soft ones worst, but no intensity was compared with a measurement."}, "notes": ["By symmetry, the optical modes are A1 + 3B1, seen in Raman spectra alone; 3B2 + 6E, seen in both Raman and infrared spectra; and 2A2, seen in neither.", "The lines are at their harmonic, transverse frequencies. Stability away from Γ wasn't calculated. Only some are described one by one, mostly the strongest. Intensities are areas, averaged over directions and for a mole of the formula as it's written. A relative one has the largest as 100. Brackets give the direction of the field that is absorbed. Only the main shares of the kinetic energy are given. A line with no motion named may still stretch bonds.", "The remaining notes are on the crystal's structure and ground state.", "The gap in r²SCAN is typically 20 to 30% too narrow, by our tests."], "values": {"infrared_active_lines": 9, "strongest_line_cm-1": 728, "its_intensity_km_per_mol": 1142, "total_intensity_km_per_mol": 3771, "highest_polar_longitudinal_frequency_cm-1": 852, "lines": [{"frequency_cm-1": 202, "symmetry": "E (⊥ c)", "relative_intensity": 0, "raman_active": true, "kinetic_energy": "Al 74%, S 24%"}, {"frequency_cm-1": 297, "symmetry": "B2 (∥ c)", "relative_intensity": 5, "raman_active": true, "kinetic_energy": "S 52%, Al 37%"}, {"frequency_cm-1": 347, "symmetry": "E (⊥ c)", "relative_intensity": 26, "raman_active": true, "kinetic_energy": "S 55%, Al 42%"}, {"frequency_cm-1": 349, "symmetry": "E (⊥ c)", "relative_intensity": 39, "raman_active": true, "kinetic_energy": "S 70%, Al 29%"}, {"frequency_cm-1": 358, "symmetry": "B2 (∥ c)", "relative_intensity": 17, "raman_active": true, "kinetic_energy": "Al 83%, S 15%"}, {"frequency_cm-1": 656, "symmetry": "E (⊥ c)", "relative_intensity": 60, "raman_active": true, "kinetic_energy": "C 91%", "motion": "stretches Al–C"}, {"frequency_cm-1": 728, "symmetry": "E (⊥ c)", "relative_intensity": 100, "raman_active": true, "kinetic_energy": "C 76%, Al 24%", "motion": "stretches Al–C"}, {"frequency_cm-1": 767, "symmetry": "B2 (∥ c)", "relative_intensity": 80, "raman_active": true, "kinetic_energy": "C 75%, Al 25%", "motion": "stretches Al–C"}], "all_absorbing_lines_cm-1": [202, 296, 297, 347, 349, 358, 656, 728, 767], "their_relative_intensities": [1, 2, 5, 26, 39, 17, 60, 100, 80]}, "structure": {"cell": {"a": 5.015, "c": 9.681}, "sites": [["Al", "8d", 0.1762, 0.25, 0.125], ["C", "4a", 0, 0, 0], ["S", "4b", 0, 0, 0.5]], "relaxed_in": "r²SCAN", "starting_structure": "a calculated one from the Open Quantum Materials Database"}, "ground_state": {"method": "r²SCAN", "program": "dft", "energy_above_hull_meV_per_atom": 0, "magnetic_order": "none"}, "notes_on_the_results": {"notes": ["The Born charges, as means over directions and each element's atoms, are 2.51 for Al, −2.84 for C and −2.18 for S."]}, "run_times": {"this_property": ["r²SCAN DFPT Γ-point phonons, permittivity and Born charges with their ground state (8 atoms, 128 k-points, 128-point k-mesh for the field's response in a reduced basis): 1.7 min on 16 vCPUs (Intel Xeon)."]}}